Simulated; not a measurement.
{"formula": "C6H9N5Pd", "space_group": "P-1", "property": "relaxed structure and formation energy", "method": {"name": "r²SCAN+rVV10", "program": "dft", "known_error": "On molecular and organic crystals with hydrogen in our tests, none with a Hubbard U, it put 14 formation energies 0.1 eV per atom below their measured enthalpies, and made volumes 5% too small, on average. Its competing phases and elements may have used any of our builds. Put on one zero, their energies agreed within 0.13 meV per atom in nine of ten, but about one magnetic run in fifty ended in another state."}, "notes": ["The hull is built from a list of measured and predicted phases of these elements, in the same method. Most of those were relaxed by a learned potential and then loosely by DFT, which in a few left the potential's cell as it was.", "In our tests the cohesive energies of 22 transition metals missed by 0.4 eV per atom on average, and a compound carries its elements' errors in proportion.", "The formation energy leaves out zero-point energy, which matters with so much hydrogen, and in our tests those of compounds rich in N–H bonds lay 0.06 to 0.19 eV per atom below their measured enthalpies.", "The cohesive energy is relative to free atoms, and not to free molecules.", "An organic compound can lie far above the hull and still keep, since its bonds change only over high barriers.", "The groups are judged by their atoms' distances, and leave out bonds to metals.", "A label such as C1 counts that element's sites, in the structure's order.", "Our list of phases has no other structure of this formula, so none was compared.", "In a crystal of molecules, the gap in r²SCAN+rVV10 was typically 35 to 45% narrower than by G₀W₀ in our tests."], "structure": {"cell": {"a": 6.67, "b": 7.234, "c": 8.708, "alpha": 81.45, "beta": 85.28, "gamma": 74.02}, "sites": [["Pd", "2i", 0.2414, 0.0328, 0.0521], ["C", "2i", 0.1409, 0.2304, 0.5582], ["C", "2i", 0.186, 0.28, 0.1328], ["C", "2i", 0.1937, 0.1039, 0.7087], ["C", "2i", 0.3067, 0.9006, 0.2608], ["C", "2i", 0.3089, 0.7588, 0.8152], ["C", "2i", 0.364, 0.5649, 0.7606], ["N", "2i", 0.15, 0.4317, 0.1749], ["N", "2i", 0.1622, 0.1733, 0.8388], ["N", "2i", 0.2789, 0.9111, 0.6983], ["N", "2i", 0.2926, 0.7812, 0.9603], ["N", "2i", 0.3389, 0.826, 0.3876], ["H", "2i", 0.0259, 0.3641, 0.5801], ["H", "2i", 0.0807, 0.1587, 0.4782], ["H", "2i", 0.08, 0.3161, 0.829], ["H", "2i", 0.2828, 0.2637, 0.5038], ["H", "2i", 0.257, 0.5614, 0.6736], ["H", "2i", 0.301, 0.6554, 0.0326], ["H", "2i", 0.3038, 0.8738, 0.5869], ["H", "2i", 0.3604, 0.4517, 0.8574], ["H", "2i", 0.5213, 0.5356, 0.7065]], "relaxed_in": "r²SCAN+rVV10", "before_relaxation": {"source": "a measured one from the Crystallography Open Database", "space_group": "P-1", "cell": {"a": 6.906, "b": 7.371, "c": 8.784, "alpha": 80.67, "beta": 82.27, "gamma": 73.3}, "sites": [["Pd", "2i", 0.2368, 0.0364, 0.0509], ["C", "2i", 0.1543, 0.2324, 0.5603], ["C", "2i", 0.181, 0.281, 0.1321], ["C", "2i", 0.2009, 0.109, 0.7104], ["C", "2i", 0.2991, 0.9057, 0.2586], ["C", "2i", 0.3128, 0.7668, 0.8151], ["C", "2i", 0.3726, 0.5756, 0.7614], ["N", "2i", 0.1461, 0.4287, 0.1715], ["N", "2i", 0.1666, 0.1754, 0.8395], ["N", "2i", 0.2832, 0.917, 0.6996], ["N", "2i", 0.2928, 0.7904, 0.9598], ["N", "2i", 0.3318, 0.8333, 0.3826], ["H", "2i", 0.079, 0.349, 0.58], ["H", "2i", 0.088, 0.177, 0.506], ["H", "2i", 0.097, 0.283, 0.844], ["H", "2i", 0.261, 0.26, 0.515], ["H", "2i", 0.284, 0.566, 0.688], ["H", "2i", 0.295, 0.689, 0.021], ["H", "2i", 0.313, 0.883, 0.607], ["H", "2i", 0.365, 0.479, 0.848], ["H", "2i", 0.489, 0.56, 0.706]]}}, "values": {"formation_energy_eV_per_atom": -0.078, "energy_above_hull_meV_per_atom": 143, "cohesive_energy_eV_per_atom": 4.64, "band_gap_eV": 3.39, "gap_is_direct": false, "least_direct_gap_eV": 3.41, "density_g_per_cm3": 2.14, "volume_Å3_per_atom": 9.5, "magnetic_order": "none", "covalent_groups_of_non_metals_per_formula_unit": {"C4H9N3": 1, "CN": 2}, "dimensions_of_bonding": 0, "is_polar": false, "nearest_neighbours_Å": {"N–H": 1.02, "C–H": 1.09, "C–N": 1.16, "Pd–C": 1.95}, "neighbours": {"Pd": "2 C at 1.95 Å and 2 N at 2.02 and 2.03 Å [PdC₂N₂ square]", "C1 and C6": "3 H at 1.09 Å and 1 C at 1.49 Å", "C2 and C4": "1 N at 1.16 Å and 1 Pd at 1.95 Å (N–C–Pd 177°)", "C3 and C5": "2 N at 1.29 to 1.37 Å and 1 C at 1.49 Å", "N1 and N5": "1 C at 1.16 Å", "N2 and N4": "1 H at 1.02 Å, 1 C at 1.29 Å and 1 Pd at 2.02 to 2.03 Å (C–N–Pd 127 to 128°)", "N3": "1 H at 1.03 Å and 2 C at 1.37 Å (C–N–C 128°)", "H1, H2, H4, H5, H8 and H9": "1 C at 1.09 Å", "H3": "1 N at 1.02 Å, facing 1 N at 2.03 Å (N–H···N 164°)", "H6": "1 N at 1.02 Å, facing 1 N at 2.29 Å (N–H···N 152°)", "H7": "1 N at 1.03 Å, facing 1 N at 1.80 Å (N–H···N 176°)"}, "shortest_distances_of_other_pairs_Å": {"Pd–Pd": 3.42}, "lowest_mixture_of_other_formulas": [{"formula": "NH3", "space_group": "P2_13", "share_of_atoms": 0.381, "formation_energy_eV_per_atom": -0.365, "structure_is_from": "the Materials Project"}, {"formula": "C3H6N6", "space_group": "P2_1/c", "share_of_atoms": 0.357, "formation_energy_eV_per_atom": -0.23}, {"formula": "C", "share_of_atoms": 0.214}, {"formula": "Pd", "share_of_atoms": 0.048}], "energy_above_that_mixture_meV_per_atom": 143}, "measured": ["Measured at 150 K: a = 6.906 Å, b = 7.371 Å, c = 8.784 Å, α = 80.67°, β = 82.27° and γ = 73.30° (Keller and Oldag, Zeitschrift für Kristallographie - New Crystal Structures 221, 379, 2006; COD 8102021). The relaxed volume is 5.2% smaller. In the measured cell, the relaxed fractional coordinates put every atom but H within 0.12 Å of its measured place, and every H within 0.36 Å. A measured place of H is often rough, above all where it was found with X-rays, which hardly see H and put it too near the atom that it is bonded to.", "Measured: volume 10.02 Å³/atom (150 K, diffraction)."], "notes_on_the_results": {"notes": ["DFT reaches this structure both by itself and after a learned potential has taken the relaxation's first steps. No distortion of lower symmetry was looked for, except any that an order of spins or orbitals brings, so the crystal may be unstable against one.", "Its volume ends 5% smaller than in the measured structure from which it began. The calculation leaves out thermal and zero-point expansion.", "The strongest bonds, judged by their lengths, form separate PdC₆N₅H₉ groups, and the shortest contact between those is N–H at 1.80 Å. Between atoms other than H it is N–N at 2.84 Å.", "The formation energy is relative to fcc Pd (ferromagnetic in r²SCAN+rVV10, unlike the real metal; the moments lower that metal by about 10 meV per Pd atom), graphite, N₂ molecules and H₂ molecules.", "The relaxed crystal is itself among the listed phases, and the Materials Project or the COD lists a sample in its space group.", "No moments survive from a start with parallel spins.", "The band gap is indirect, from the zone-boundary point k = (0, 0.5, 0) to Γ. The least direct gap lies at Γ. Here k is in the reciprocal axes of the conventional cell."]}, "run_times": {"relaxation_and_ground_state": ["The learned potential PET-MAD, first guess at the structure, which DFT may not use (42 atoms): 34 s on 4 vCPUs (AMD EPYC).", "r²SCAN+rVV10 single point, 2 runs (42 atoms, 24 k-points, spin-polarised): 10 to 13 s each on 16 vCPUs (AMD EPYC).", "r²SCAN+rVV10 relaxation, 5 runs (42 atoms): from 10 s (32 k-points, 2 steps) to 27 s (24 k-points, 13 steps) on 16 vCPUs (AMD EPYC), summing to 92 s.", "r²SCAN+rVV10 single point with band energies, 2 runs (42 atoms, 32 k-points): 10 s (bands at 29 k-points) and 23 s (bands at 114 k-points) on 16 vCPUs (AMD EPYC).", "Together these used 42 vCPU-minutes."]}}